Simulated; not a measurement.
{"fragment": "CH3C(C)CH", "formula": "C4H4", "face": "Al₃Sc(111)", "about": "Part of a network of reactions for the thermal atomic layer deposition of Al3Sc on itself. The slab was cut from the crystal at rev-vdW-DF2's lattice (a = 4.094 Å), and is 7.3 Å thick, with its lowest 50% of atoms held and Al and Sc outermost. In rev-vdW-DF2 it had the lowest surface energy of 9 endings of 5 low-index faces that aren't polar, each in its smallest cell, at chemical potentials midway between those of the film's equilibria with its two neighbouring solids. In rev-vdW-DF2's tests of this slab with Cl, CO and an adatom, a finer k-mesh than the energies' moved an energy of adsorption by up to 0.03 eV (2.3%), a wider cell (where the site was the same) by 0.04 eV (2.8%), and more held layers by 0.11 eV (7.6%), where the percentages are of those energies' mean size.", "method": "Plane-wave PAW DFT. rev-vdW-DF2 made the structures and vibrations, from starts that learned potentials proposed, and r²SCAN+rVV10, optB88-vdW and RPBE are single points on those structures. optB88-vdW is close kin to rev-vdW-DF2, so their agreement shows little, and RPBE has no dispersion, so it binds large fragments too weakly. A star marks what is adsorbed. Each fragment is alone in its cell on a clean face, where a film that grows is crowded and rough. Energies are electronic, with no zero-point energy unless they say so. The slab is Al48Sc16, with its lowest 32 atoms held, in a cell of 1.16 nm² by 25 Å, with a dipole correction. Its k-mesh is 2×2 shifted for structures and 3×3 shifted for energies, which are extrapolated from a Gaussian smearing of 0.2 eV. Each energy had a search for lower electronic states. rev-vdW-DF2's also tested for a magnet, and the other methods have spin only where it found one. Free molecules and solids were relaxed in rev-vdW-DF2 too, in cells and meshes of their own, and each method has one cutoff for them and the slab. Atoms count as bonded within 1.22 times the sum of their covalent radii plus 0.1 Å, and hollows of different stacking aren't told apart. Wavenumbers are with the slab held still, so by the reduced mass the stretch of a bond to one of its atoms is too low, by up to about half where that atom is much the lighter.", "search": "The learned potential PET-MAD relaxed 112 starts, which were made by docking it at random sites. It then tried 64 changes to the lowest. Another learned potential relaxed 144 more starts. DFT relaxed 5 of the proposed structures.", "known_errors": ["Against 9 binding energies of H, O and small molecules on Ru, Rh and Ir, derived from measurements, the mean absolute error was 0.33 eV (29% of the mean size) in rev-vdW-DF2, 0.49 (43%) in r²SCAN+rVV10, 0.33 (29%) in optB88-vdW and 0.29 (25%) in RPBE. In rev-vdW-DF2, all of them were too strong. RPBE's error is mostly that of NH₃ and two alkanes, which it binds too weakly or not at all. In rev-vdW-DF2, 7 differences between them of over 0.2 eV (0.61 on average) were 25% off, and 100% had the right sign. So rev-vdW-DF2 missed our pass mark (0.2 eV and 25%, with differences under 50% off and 85% right in sign). Trends between faces are barely tested. No measured case had a halogen, a precursor or a large ligand, or was on Mo or a compound.", "A random 75 early fragments were searched again, about three times as hard and from another seed. In rev-vdW-DF2 that found a state over 0.1 eV lower (3% of a mean formation energy) in 6 of them, by at most 0.8 eV. The larger ones among them had had about 50 to 65 starts on PET-MAD, where later ones have 112."], "first_starts_that_became_something_else_on_PET-MAD": {"cyclo[C(CH3)CCH]*": 11}, "formation_energy_eV": {"reaction": "4 CH4(g) → CH3C(C)CH* + 6 H2(g)", "rev-vdW-DF2": 3.99, "r²SCAN+rVV10": 4.48, "optB88-vdW": 3.9, "RPBE": 5.24, "range": "1.34 eV, 30% of their mean size (0.58 eV without RPBE)", "signs": "agree"}, "in_rev-vdW-DF2": {"bonded": "C to 2 Al and 1 Sc (×2); C to 1 Al", "bonds_to_the_slab_Å": {"C1–Al(s)": [2.05, 2.09], "C1–Sc(s)": [2.14], "C2–Al(s)": [2.47], "C3–Al(s)": [2.15, 2.18], "C3–Sc(s)": [2.27]}, "own_bonds_Å": {"C1–C2": 1.41, "C2–C3": 1.45, "C3–H4": 1.12, "C2–C5": 1.5, "C5–H6": 1.1, "C5–H7": 1.1, "C5–H8": 1.1}, "bader_charge_e": -2.67, "bader_charges_e": {"C1": -1.51, "C2": -0.04, "C3": -1.18, "H4": -0.01, "C5": 0.02, "H6": 0.02, "H7": 0.01, "H8": 0.02}, "work_function_eV": {"clean": 4.43, "with_it": 4.11}, "d_band_centre_of_the_bonded_atoms_when_clean_eV": 1.95, "largest_move_of_a_slab_atom_Å": 0.25, "wavenumbers_cm-1": "68 98 165 263 272 313 389 501 539 590 699 889 955 987 1089 1203 1318 1338 1421 1424 2779 2927 2979 3028", "poses_and_their_eV_above_it_on_the_structures_mesh": [["C to 2 Al and 1 Sc; C to 1 Sc; C to 1 Al and 1 Sc", -0.04], ["C to 2 Al and 1 Sc (×2); C to 1 Al", 0.0], ["C to 3 Al and 1 Sc; C to 2 Al; C to 2 Al and 1 Sc", 0.26]], "structure_Å": "C1 0.00 0.00 1.11; C2 -0.79 0.86 1.90; C3 -1.16 2.12 1.30; H4 -1.44 2.93 2.03; C5 -1.21 0.50 3.30; H6 -0.62 1.08 4.03; H7 -2.27 0.75 3.47; H8 -1.05 -0.56 3.50; Sc(s) 1.54 -0.93 -0.05; Al(s) -1.34 -1.08 0.00; Al(s) 0.37 1.64 -0.14; Sc(s) -1.24 3.91 -0.09; Al(s) -2.78 1.47 0.00"}, "run_times": ["a search for a fragment's poses with the learned potential PET-MAD (72 atoms): 505 s on 16 vCPUs (Intel Xeon).", "relaxations with a learned potential, and not DFT (72 atoms): 18 s on one shared H100.", "rev-vdW-DF2 relaxation of a slab, 6 runs (64 to 72 atoms): 17 to 154 s each on 16 vCPUs (AMD EPYC, Intel Xeon).", "rev-vdW-DF2 single point on a slab, with a search for lower electronic states, 4 runs (64 to 72 atoms): 14 to 264 s each on 16 vCPUs (AMD EPYC, Intel Xeon).", "r²SCAN+rVV10 single point on a slab, with a search for lower electronic states, 2 runs (64 to 72 atoms): 59 to 86 s each on 16 vCPUs (AMD EPYC).", "optB88-vdW single point on a slab, with a search for lower electronic states, 2 runs (64 to 72 atoms): 23 to 31 s each on 16 vCPUs (AMD EPYC).", "RPBE single point on a slab, with a search for lower electronic states, 2 runs (64 to 72 atoms): 12 to 37 s each on 16 vCPUs (AMD EPYC, Intel Xeon).", "rev-vdW-DF2 force constants of an adsorbate by finite differences in the DFT code, 2 runs (72 atoms): 486 to 3,589 s each on 16 vCPUs (Intel Xeon)."]}